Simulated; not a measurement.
{"formula": "ScAgSn", "space_group": "P6_3mc", "property": "plasma frequency and Fermi velocity", "method": {"name": "r²SCAN", "program": "The DFT code and BoltzTraP2 26.3.1", "known_error": "In our tests on 28 metals, its plasma frequencies missed the measured ones by 13% in the median and were mostly too high, most of all in the magnets Fe and FeSn, at 1.7 and 2.6 times the measured."}, "notes": ["BoltzTraP2 interpolated the bands from 144 irreducible k-points. The sums over the Fermi surface are at 300 K, without spin–orbit coupling. The plasma frequency is Drude's, unscreened. All electrons are taken to have one mean free path λ, which isn't calculated. Correlations that make electrons heavier are left out."], "values": {"plasma_frequency_eV": 1.83, "rms_fermi_velocity_1e5_m_per_s": 4.09, "resistivity_times_mean_free_path_1e-16_ohm_m2": 66.4, "lowest_plasma_frequency_eV": 1.31, "highest_plasma_frequency_eV": 2.04, "resistivity_times_mean_free_path_along_best_axis_1e-16_ohm_m2": 54.9, "resistivity_times_mean_free_path_along_worst_axis_1e-16_ohm_m2": 114}, "structure": {"cell": {"a": 4.585, "c": 7.086}, "sites": [["Sc", "2a", 0, 0, 0], ["Ag", "2b", "1/3", "2/3", 0.1778], ["Sn", "2b", "1/3", "2/3", 0.7787]], "relaxed_in": "r²SCAN", "starting_structure": "a calculated one from the Open Quantum Materials Database"}, "ground_state": {"method": "r²SCAN", "program": "dft", "energy_above_hull_meV_per_atom": 0, "magnetic_order": "none"}, "notes_on_the_results": {"notes": ["The plasma frequency is 2.04 eV in the ab plane and 1.31 along c, with a root mean square of 1.83. On their own k-mesh, these sums have 0.16 states per eV and atom at the Fermi level.", "The resistivity times λ is 54.9 × 10⁻¹⁶ Ω m² in the ab plane and 114 along c, with a harmonic mean of 66.4."]}, "run_times": {"this_property": ["r²SCAN single point with band energies, 2 runs (6 atoms, 486 k-points): 14 s (bands at 56 k-points) and 19 s (bands at 144 k-points) on 4 vCPUs (AMD EPYC).", "r²SCAN single point with band energies (6 atoms, 486 k-points, bands at 320 k-points): 10 s on 16 vCPUs (AMD EPYC).", "BoltzTraP2, band interpolation and Boltzmann transport, 2 runs (6 atoms): 2 s (4 bands, 56 irreducible k-points) and 3 s (5 bands, 144 irreducible k-points) on 4 vCPUs (AMD EPYC).", "Together these used 5.2 vCPU-minutes."]}}